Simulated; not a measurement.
{"material": "amorphous Si₀.₈Sr₀.₂O₁.₈ on 3C-SiC", "family": "amorphous insulators on silicon, germanium and other cubic channels", "design": {"channel": "3C-SiC", "host": "Si", "guest": "Sr", "share": 0.2, "nitrogen": 0}, "what": "one periodic stack of amorphous Si₀.₈Sr₀.₂O₁.₈ and 3C-SiC(001), with two interfaces", "formula": "Sr6C60O74Si94", "method": "A stack is periodic, with two abrupt interfaces on 3C-SiC(001), and has no native oxide, interlayer, hydrogen or fixed charge. Both of the channel's faces end in Si. The insulator has just enough extra anions to take the electrons of the faces' cut bonds. The insulator was melted and quenched between the faces by the learned potential PET-MAD, with every mass set to 25 u, under restraints that keep the channel whole, its back bonds free of anions, the anions apart and the film unpolarised. Then r²SCAN relaxed it for up to about eight steps at one k-point, with the channel's inner planes held, and lined up the two sides by the potentials at their atoms. The insulator's edges are medians over 6 cells of the glass alone, which PET-MAD quenched and r²SCAN relaxed. They are from PBE0 with 1/ε∞ of exact exchange, in one snapshot of PET-MAD's zero-point and 300 K vibrations. The channel's edges are HSE06's at r²SCAN's lattice, with the valence edge raised as spin–orbit coupling raises r²SCAN's. The code is our DFT code, but for the channel's lattice and spin–orbit shift and the glass's ε∞, which are VASP's.", "check_against_measurements": {"summary": "This method failed its check, against internal photoemission from one group on 12 channels and photoemission from seven groups on silicon. Between channels, a change in the insulator's conduction edge over the channel's valence edge was 0.68 eV off (root mean square), where 0.5 was allowed and predicting no change gives 0.70. A change of insulator was 0.69 eV off for electrons, against 0.64, and 0.87 for holes, against 0.92. Without silica, both were about twice as far off as predicting no change. Against internal photoemission, the conduction edges of insulators other than silica lay 0.5 eV too low on silicon, on average, and 0.5 eV too high on germanium. Barriers for holes were 0.7 eV too high on average, and Al₂O₃'s and HfO₂'s on silicon 0.9 to 2.3 eV too high. Nine of the alloy channels weren't compared, SiGe among them. The channel's gap, which the barrier for electrons subtracts, is unchecked, as are the density, the permittivity and the bonds.", "properties": {}}, "caveats": ["The potential feels no long-range field, and it sets where the ions near the interface end up, and so the interface's dipole. Melting eight pairs again in r²SCAN moved their mean barriers by up to 0.7 eV, and the standard errors leave that out.", "A stack has a gap if r²SCAN gives it over 0.3 eV at its one k-point. The others are averaged in, and the mean is unsound if they are the majority.", "By our own rule, a cell is partly crystallised if its cations' strongest Bragg peak is over half a perfect crystal's. Glassy ones have 0.15 to 0.4 of it, and some lie between.", "The hybrid's gaps of these glasses can miss those of real films by about 2 eV either way. Silica's is 9.9 eV against a measured 8.9 (Afanas'ev and Stesmans, 2000)."], "against_photoemission": "This very pair wasn't compared. In the check's SiO₂ on 3C-SiC, the insulator's conduction edge over the channel's valence edge is within 0.1 eV of one group's measured value, and the barrier for holes is 1.09 eV above what follows from that group's gap of the insulator. This design may miss by another amount.", "this_stack": {"electron_barrier_ev": 3.871, "hole_barrier_ev": 2.102, "r2scan_gap_at_one_k_point_ev": 2.227}, "mean_of_all_stacks": {"electron_barrier_ev": 3.505, "hole_barrier_ev": 2.468, "percent_with_a_gap": 100.0}, "partly_crystallised": false, "strongest_bragg_peak_of_the_cations": 0.247, "mean_atom_of_the_channel_faces": {"bonds_to_insulator_anions": 2.0, "bonds_to_insulator_cations": 0.0, "bonds_along_the_face": 0.0, "share_with_under_four_bonds": 0.0}, "largest_force_left_ev_angstrom": 0.22, "quench_ps": 13.8, "structure_from_learned_potential": {"lattice_angstrom": [[8.708, 4.354, 0.0], [-4.354, 8.708, 0.0], [0.0, 0.0, 33.331]], "sites_fractional": [["Si", 0.9724, 0.9845, 0.3956], ["Si", 0.3314, 0.1223, 0.3898], ["Si", 0.1962, 0.3982, 0.3897], ["Si", 0.4827, 0.4938, 0.3878], ["Si", 0.408, 0.8044, 0.3866], ["Si", 0.6893, 0.8975, 0.3867], ["Si", 0.6153, 0.2048, 0.3878], ["Si", 0.9025, 0.3017, 0.3903], ["Si", 0.764, 0.5954, 0.3947], ["Si", 0.1282, 0.7019, 0.3976], ["C", 0.2552, 0.2543, 0.3567], ["C", 0.3516, 0.959, 0.3592], ["C", 0.4466, 0.6498, 0.3567], ["C", 0.5497, 0.3497, 0.3569], ["C", 0.6511, 0.0509, 0.3563], ["C", 0.7426, 0.7443, 0.3585], ["C", 0.8464, 0.4556, 0.3612], ["C", 0.9534, 0.1442, 0.3614], ["C", 0.0481, 0.8441, 0.3637], ["C", 0.1501, 0.5543, 0.3605], ["Si", 0.102, 0.1973, 0.3269], ["Si", 0.197, 0.902, 0.3279], ["Si", 0.2962, 0.6002, 0.3256], ["Si", 0.4016, 0.3012, 0.3244], ["Si", 0.5006, 0.0025, 0.3249], ["Si", 0.5975, 0.6977, 0.3249], ["Si", 0.7008, 0.4022, 0.326], ["Si", 0.8037, 0.0992, 0.3259], ["Si", 0.8994, 0.7953, 0.3278], ["Si", 0.9982, 0.5043, 0.3279], ["C", 0.15, 0.05, 0.2939], ["C", 0.45, 0.15, 0.2939], ["C", 0.35, 0.45, 0.2939], ["C", 0.65, 0.55, 0.2939], ["C", 0.55, 0.85, 0.2939], ["C", 0.85, 0.95, 0.2939], ["C", 0.75, 0.25, 0.2939], ["C", 0.05, 0.35, 0.2939], ["C", 0.95, 0.65, 0.2939], ["C", 0.25, 0.75, 0.2939], ["Si", 0.0, 0.0, 0.2613], ["Si", 0.3, 0.1, 0.2613], ["Si", 0.2, 0.4, 0.2613], ["Si", 0.5, 0.5, 0.2613], ["Si", 0.4, 0.8, 0.2613], ["Si", 0.7, 0.9, 0.2613], ["Si", 0.6, 0.2, 0.2613], ["Si", 0.9, 0.3, 0.2613], ["Si", 0.8, 0.6, 0.2613], ["Si", 0.1, 0.7, 0.2613], ["C", 0.25, 0.25, 0.2286], ["C", 0.35, 0.95, 0.2286], ["C", 0.45, 0.65, 0.2286], ["C", 0.55, 0.35, 0.2286], ["C", 0.65, 0.05, 0.2286], ["C", 0.75, 0.75, 0.2286], ["C", 0.85, 0.45, 0.2286], ["C", 0.95, 0.15, 0.2286], ["C", 0.05, 0.85, 0.2286], ["C", 0.15, 0.55, 0.2286], ["Si", 0.1, 0.2, 0.1959], ["Si", 0.2, 0.9, 0.1959], ["Si", 0.3, 0.6, 0.1959], ["Si", 0.4, 0.3, 0.1959], ["Si", 0.5, 1.0, 0.1959], ["Si", 0.6, 0.7, 0.1959], ["Si", 0.7, 0.4, 0.1959], ["Si", 0.8, 0.1, 0.1959], ["Si", 0.9, 0.8, 0.1959], ["Si", 1.0, 0.5, 0.1959], ["C", 0.15, 0.05, 0.1633], ["C", 0.45, 0.15, 0.1633], ["C", 0.35, 0.45, 0.1633], ["C", 0.65, 0.55, 0.1633], ["C", 0.55, 0.85, 0.1633], ["C", 0.85, 0.95, 0.1633], ["C", 0.75, 0.25, 0.1633], ["C", 0.05, 0.35, 0.1633], ["C", 0.95, 0.65, 0.1633], ["C", 0.25, 0.75, 0.1633], ["Si", 0.0, 0.0, 0.1306], ["Si", 0.3, 0.1, 0.1306], ["Si", 0.2, 0.4, 0.1306], ["Si", 0.5, 0.5, 0.1306], ["Si", 0.4, 0.8, 0.1306], ["Si", 0.7, 0.9, 0.1306], ["Si", 0.6, 0.2, 0.1306], ["Si", 0.9, 0.3, 0.1306], ["Si", 0.8, 0.6, 0.1306], ["Si", 0.1, 0.7, 0.1306], ["C", 0.25, 0.25, 0.098], ["C", 0.35, 0.95, 0.098], ["C", 0.45, 0.65, 0.098], ["C", 0.55, 0.35, 0.098], ["C", 0.65, 0.05, 0.098], ["C", 0.75, 0.75, 0.098], ["C", 0.85, 0.45, 0.098], ["C", 0.95, 0.15, 0.098], ["C", 0.05, 0.85, 0.098], ["C", 0.15, 0.55, 0.098], ["Si", 0.101, 0.1985, 0.0655], ["Si", 0.1996, 0.9, 0.0652], ["Si", 0.2992, 0.6017, 0.0652], ["Si", 0.3979, 0.3033, 0.0656], ["Si", 0.4994, 0.0032, 0.0649], ["Si", 0.603, 0.703, 0.0638], ["Si", 0.7, 0.4015, 0.0659], ["Si", 0.7995, 0.1014, 0.0661], ["Si", 0.8956, 0.7986, 0.0635], ["Si", 0.9984, 0.4991, 0.0644], ["C", 0.1501, 0.0493, 0.0322], ["C", 0.4467, 0.156, 0.0329], ["C", 0.3484, 0.4529, 0.0323], ["C", 0.6504, 0.5486, 0.0318], ["C", 0.5533, 0.8566, 0.0297], ["C", 0.8475, 0.9545, 0.0322], ["C", 0.7494, 0.2518, 0.0337], ["C", 0.0516, 0.3465, 0.0326], ["C", 0.9425, 0.6459, 0.0286], ["C", 0.2486, 0.7509, 0.0321], ["Si", 0.0008, 0.9948, 0.0004], ["Si", 0.2992, 0.1026, 0.0003], ["Si", 0.1996, 0.4, 0.0002], ["Si", 0.4965, 0.5083, 0.0004], ["Si", 0.3979, 0.8051, 0.9999], ["Si", 0.6946, 0.9405, 0.9977], ["Si", 0.5931, 0.2202, 0.002], ["Si", 0.9044, 0.2842, 0.0016], ["Si", 0.7975, 0.5644, 0.9951], ["Si", 0.0992, 0.6979, 0.9995], ["Sr", 0.3775, 0.9998, 0.7855], ["O", 0.5513, 0.7172, 0.5328], ["Si", 0.8408, 0.2074, 0.6824], ["O", 0.5679, 0.5089, 0.8372], ["O", 0.9132, 0.2982, 0.7743], ["Si", 0.8531, 0.9718, 0.8185], ["Si", 0.0937, 0.5227, 0.7401], ["O", 0.2702, 0.0433, 0.6384], ["O", 0.6167, 0.5389, 0.4132], ["O", 0.0748, 0.1831, 0.6039], ["Si", 0.4471, 0.6046, 0.8163], ["Sr", 0.4054, 0.5143, 0.7041], ["O", 0.2632, 0.2714, 0.6803], ["O", 0.952, 0.1412, 0.9772], ["Si", 0.5619, 0.8832, 0.8584], ["Si", 0.1584, 0.069, 0.4632], ["O", 0.9281, 0.7712, 0.5032], ["O", 0.9692, 0.8577, 0.8341], ["O", 0.3792, 0.2825, 0.6122], ["O", 0.8401, 0.1247, 0.5697], ["O", 0.5859, 0.2144, 0.5663], ["Si", 0.3567, 0.1821, 0.6503], ["Si", 0.8429, 0.4322, 0.5303], ["Si", 0.4508, 0.3081, 0.5694], ["O", 0.819, 0.9504, 0.7728], ["O", 0.8101, 0.3718, 0.8423], ["Si", 0.9235, 0.2427, 0.5957], ["O", 0.7537, 0.067, 0.6838], ["O", 0.7608, 0.2982, 0.5127], ["O", 0.0009, 0.1938, 0.6955], ["Sr", 0.6803, 0.7568, 0.7524], ["O", 0.2497, 0.2514, 0.9771], ["Si", 0.1415, 0.5182, 0.8302], ["Si", 0.7273, 0.7558, 0.9256], ["O", 0.7135, 0.4786, 0.7733], ["O", 0.3486, 0.9542, 0.9773], ["O", 0.0832, 0.3585, 0.8339], ["O", 0.7584, 0.3192, 0.7096], ["O", 0.4795, 0.1544, 0.4128], ["O", 0.8617, 0.737, 0.8986], ["O", 0.3439, 0.2481, 0.5349], ["O", 0.1571, 0.366, 0.7405], ["O", 0.4983, 0.7652, 0.8255], ["Si", 0.9366, 0.2824, 0.8226], ["O", 0.1017, 0.5751, 0.786], ["O", 0.756, 0.2517, 0.4123], ["O", 0.7157, 0.9353, 0.8454], ["O", 0.6133, 0.6673, 0.6078], ["O", 0.8244, 0.6555, 0.4355], ["Si", 0.5944, 0.0103, 0.6851], ["O", 0.0513, 0.848, 0.9772], ["O", 0.7422, 0.5445, 0.5504], ["O", 0.8591, 0.4196, 0.9757], ["O", 0.9304, 0.5179, 0.7277], ["O", 0.0455, 0.905, 0.6164], ["O", 0.5482, 0.8511, 0.4124], ["Si", 0.9395, 0.6515, 0.4721], ["O", 0.0486, 0.9787, 0.4394], ["Sr", 0.5132, 0.8851, 0.4891], ["O", 0.2779, 0.764, 0.4142], ["O", 0.5348, 0.9548, 0.7267], ["O", 0.8086, 0.6404, 0.8266], ["O", 0.4454, 0.6555, 0.9776], ["O", 0.5911, 0.7921, 0.8998], ["O", 0.6378, 0.0845, 0.9766], ["Sr", 0.1955, 0.8323, 0.679], ["O", 0.1742, 0.6179, 0.7099], ["O", 0.3046, 0.5449, 0.8365], ["O", 0.455, 0.0029, 0.8527], ["O", 0.5931, 0.8932, 0.6496], ["O", 0.049, 0.3513, 0.412], ["Si", 0.2437, 0.1203, 0.5275], ["O", 0.2292, 0.1475, 0.4266], ["O", 0.7579, 0.8744, 0.9577], ["O", 0.1066, 0.1641, 0.5006], ["O", 0.4454, 0.6033, 0.7687], ["O", 0.8193, 0.9455, 0.413], ["O", 0.3847, 0.7092, 0.6529], ["O", 0.9288, 0.4994, 0.4935], ["Si", 0.8279, 0.4024, 0.746], ["O", 0.6165, 0.6505, 0.6884], ["O", 0.9228, 0.1218, 0.8323], ["O", 0.3423, 0.4459, 0.4124], ["Si", 0.9266, 0.7151, 0.855], ["O", 0.2202, 0.0156, 0.5633], ["O", 0.5022, 0.1417, 0.6689], ["Si", 0.1527, 0.22, 0.7162], ["Si", 0.5488, 0.7284, 0.651], ["O", 0.1504, 0.5485, 0.9769], ["O", 0.8422, 0.2699, 0.6367], ["Si", 0.7131, 0.1626, 0.5384], ["O", 0.7226, 0.6213, 0.9545], ["O", 0.2909, 0.0112, 0.4899], ["O", 0.6825, 0.0242, 0.5156], ["O", 0.0722, 0.6513, 0.4405], ["O", 0.0568, 0.6143, 0.8608], ["O", 0.5456, 0.3621, 0.9771], ["O", 0.2104, 0.0849, 0.7365], ["Si", 0.5884, 0.6006, 0.5637], ["Si", 0.1415, 0.0301, 0.6064], ["O", 0.4832, 0.4682, 0.5627], ["Sr", 0.834, 0.8493, 0.5638], ["Si", 0.7239, 0.4965, 0.8228], ["O", 0.9391, 0.3759, 0.5669]]}, "structure_after_r2scan": {"lattice_angstrom": [[8.708, 4.354, 0.0], [-4.354, 8.708, 0.0], [0.0, 0.0, 33.331]], "sites_fractional": [["Si", 0.9747, 0.982, 0.3968], ["Si", 0.3328, 0.1215, 0.3911], ["Si", 0.1973, 0.3985, 0.3904], ["Si", 0.4833, 0.4943, 0.3883], ["Si", 0.4086, 0.8047, 0.3874], ["Si", 0.6909, 0.8978, 0.3876], ["Si", 0.6159, 0.2052, 0.3886], ["Si", 0.9034, 0.3006, 0.391], ["Si", 0.765, 0.5938, 0.3957], ["Si", 0.1295, 0.7002, 0.3974], ["C", 0.2554, 0.253, 0.3579], ["C", 0.3529, 0.9591, 0.3598], ["C", 0.4473, 0.6503, 0.3572], ["C", 0.5501, 0.35, 0.3574], ["C", 0.6518, 0.0509, 0.3571], ["C", 0.7439, 0.7438, 0.3595], ["C", 0.8469, 0.4548, 0.3617], ["C", 0.9542, 0.1428, 0.3622], ["C", 0.0492, 0.8435, 0.3641], ["C", 0.1511, 0.5534, 0.3606], ["Si", 0.1023, 0.197, 0.3275], ["Si", 0.198, 0.9019, 0.3282], ["Si", 0.2972, 0.6004, 0.3258], ["Si", 0.4015, 0.3008, 0.325], ["Si", 0.5012, 0.0029, 0.3253], ["Si", 0.5985, 0.6977, 0.3254], ["Si", 0.701, 0.4022, 0.3264], ["Si", 0.8042, 0.0988, 0.3264], ["Si", 0.8999, 0.7954, 0.3281], ["Si", 0.9986, 0.5039, 0.3281], ["C", 0.15, 0.05, 0.2939], ["C", 0.45, 0.15, 0.2939], ["C", 0.35, 0.45, 0.2939], ["C", 0.65, 0.55, 0.2939], ["C", 0.55, 0.85, 0.2939], ["C", 0.85, 0.95, 0.2939], ["C", 0.75, 0.25, 0.2939], ["C", 0.05, 0.35, 0.2939], ["C", 0.95, 0.65, 0.2939], ["C", 0.25, 0.75, 0.2939], ["Si", 0.0, 0.0, 0.2613], ["Si", 0.3, 0.1, 0.2613], ["Si", 0.2, 0.4, 0.2613], ["Si", 0.5, 0.5, 0.2613], ["Si", 0.4, 0.8, 0.2613], ["Si", 0.7, 0.9, 0.2613], ["Si", 0.6, 0.2, 0.2613], ["Si", 0.9, 0.3, 0.2613], ["Si", 0.8, 0.6, 0.2613], ["Si", 0.1, 0.7, 0.2613], ["C", 0.25, 0.25, 0.2286], ["C", 0.35, 0.95, 0.2286], ["C", 0.45, 0.65, 0.2286], ["C", 0.55, 0.35, 0.2286], ["C", 0.65, 0.05, 0.2286], ["C", 0.75, 0.75, 0.2286], ["C", 0.85, 0.45, 0.2286], ["C", 0.95, 0.15, 0.2286], ["C", 0.05, 0.85, 0.2286], ["C", 0.15, 0.55, 0.2286], ["Si", 0.1, 0.2, 0.1959], ["Si", 0.2, 0.9, 0.1959], ["Si", 0.3, 0.6, 0.1959], ["Si", 0.4, 0.3, 0.1959], ["Si", 0.5, 1.0, 0.1959], ["Si", 0.6, 0.7, 0.1959], ["Si", 0.7, 0.4, 0.1959], ["Si", 0.8, 0.1, 0.1959], ["Si", 0.9, 0.8, 0.1959], ["Si", 1.0, 0.5, 0.1959], ["C", 0.15, 0.05, 0.1633], ["C", 0.45, 0.15, 0.1633], ["C", 0.35, 0.45, 0.1633], ["C", 0.65, 0.55, 0.1633], ["C", 0.55, 0.85, 0.1633], ["C", 0.85, 0.95, 0.1633], ["C", 0.75, 0.25, 0.1633], ["C", 0.05, 0.35, 0.1633], ["C", 0.95, 0.65, 0.1633], ["C", 0.25, 0.75, 0.1633], ["Si", 0.0, 0.0, 0.1306], ["Si", 0.3, 0.1, 0.1306], ["Si", 0.2, 0.4, 0.1306], ["Si", 0.5, 0.5, 0.1306], ["Si", 0.4, 0.8, 0.1306], ["Si", 0.7, 0.9, 0.1306], ["Si", 0.6, 0.2, 0.1306], ["Si", 0.9, 0.3, 0.1306], ["Si", 0.8, 0.6, 0.1306], ["Si", 0.1, 0.7, 0.1306], ["C", 0.25, 0.25, 0.098], ["C", 0.35, 0.95, 0.098], ["C", 0.45, 0.65, 0.098], ["C", 0.55, 0.35, 0.098], ["C", 0.65, 0.05, 0.098], ["C", 0.75, 0.75, 0.098], ["C", 0.85, 0.45, 0.098], ["C", 0.95, 0.15, 0.098], ["C", 0.05, 0.85, 0.098], ["C", 0.15, 0.55, 0.098], ["Si", 0.1015, 0.1978, 0.0657], ["Si", 0.2001, 0.8992, 0.0653], ["Si", 0.2998, 0.6007, 0.0652], ["Si", 0.3985, 0.3021, 0.0656], ["Si", 0.5009, 0.0016, 0.0646], ["Si", 0.6035, 0.7019, 0.0637], ["Si", 0.7003, 0.3999, 0.066], ["Si", 0.7994, 0.0991, 0.0658], ["Si", 0.8961, 0.7977, 0.0636], ["Si", 0.9991, 0.4981, 0.0646], ["C", 0.1508, 0.0484, 0.033], ["C", 0.4477, 0.1542, 0.0334], ["C", 0.3491, 0.4515, 0.0329], ["C", 0.6513, 0.5472, 0.0327], ["C", 0.5557, 0.8546, 0.0297], ["C", 0.8474, 0.9513, 0.0319], ["C", 0.7501, 0.2498, 0.0343], ["C", 0.0523, 0.3455, 0.0334], ["C", 0.9435, 0.6447, 0.0296], ["C", 0.2495, 0.7499, 0.0326], ["Si", 0.0021, 0.9939, 0.0013], ["Si", 0.2998, 0.1014, 0.0012], ["Si", 0.2001, 0.3985, 0.0012], ["Si", 0.498, 0.506, 0.0013], ["Si", 0.3992, 0.8033, 0.0007], ["Si", 0.6976, 0.9344, 0.9961], ["Si", 0.5949, 0.2167, 0.0026], ["Si", 0.9054, 0.2827, 0.0027], ["Si", 0.7999, 0.5627, 0.997], ["Si", 0.0999, 0.6962, 0.0005], ["Sr", 0.476, 0.0517, 0.777], ["O", 0.5961, 0.6947, 0.5402], ["Si", 0.8975, 0.1773, 0.6795], ["O", 0.6076, 0.4076, 0.8423], ["O", 0.964, 0.2368, 0.7751], ["Si", 0.9259, 0.8837, 0.8109], ["Si", 0.1372, 0.4847, 0.7471], ["O", 0.3057, 0.0112, 0.64], ["O", 0.6158, 0.5403, 0.4144], ["O", 0.1195, 0.1468, 0.5994], ["Si", 0.4872, 0.4985, 0.8186], ["Sr", 0.4305, 0.4795, 0.7047], ["O", 0.321, 0.2388, 0.6814], ["O", 0.9532, 0.1401, 0.9787], ["Si", 0.611, 0.8003, 0.8426], ["Si", 0.1725, 0.0465, 0.4645], ["O", 0.9379, 0.7496, 0.5058], ["O", 0.0142, 0.7729, 0.8379], ["O", 0.4188, 0.2474, 0.612], ["O", 0.8739, 0.0972, 0.5705], ["O", 0.6253, 0.1919, 0.5672], ["Si", 0.4031, 0.1438, 0.6495], ["Si", 0.8727, 0.4014, 0.5296], ["Si", 0.483, 0.274, 0.5682], ["O", 0.9403, 0.8568, 0.7645], ["O", 0.8521, 0.2809, 0.8443], ["Si", 0.9699, 0.2135, 0.5928], ["O", 0.8119, 0.0362, 0.6763], ["O", 0.7974, 0.264, 0.5117], ["O", 0.0561, 0.1566, 0.6937], ["Sr", 0.7442, 0.7072, 0.7519], ["O", 0.2499, 0.2499, 0.9788], ["Si", 0.1798, 0.4456, 0.8377], ["Si", 0.7583, 0.7413, 0.9243], ["O", 0.7683, 0.4198, 0.7799], ["O", 0.3489, 0.9527, 0.9788], ["O", 0.1241, 0.2832, 0.8381], ["O", 0.8136, 0.275, 0.7111], ["O", 0.4808, 0.1564, 0.4137], ["O", 0.9088, 0.7049, 0.9063], ["O", 0.3791, 0.2027, 0.5352], ["O", 0.2018, 0.3298, 0.7405], ["O", 0.5548, 0.6565, 0.8206], ["Si", 0.9831, 0.2041, 0.8228], ["O", 0.1357, 0.5109, 0.795], ["O", 0.7566, 0.2518, 0.4133], ["O", 0.762, 0.8416, 0.8221], ["O", 0.6254, 0.6066, 0.6136], ["O", 0.8251, 0.6441, 0.4381], ["Si", 0.6561, 0.9732, 0.6816], ["O", 0.052, 0.8466, 0.979], ["O", 0.768, 0.4985, 0.5545], ["O", 0.8608, 0.4185, 0.9775], ["O", 0.9746, 0.475, 0.7337], ["O", 0.0793, 0.8758, 0.6193], ["O", 0.5497, 0.8505, 0.4135], ["Si", 0.9469, 0.6366, 0.4726], ["O", 0.0518, 0.9704, 0.4409], ["Sr", 0.5449, 0.8453, 0.4909], ["O", 0.2781, 0.7631, 0.4149], ["O", 0.6188, 0.929, 0.7264], ["O", 0.8425, 0.5555, 0.8435], ["O", 0.4467, 0.6534, 0.9791], ["O", 0.6448, 0.7606, 0.8898], ["O", 0.6397, 0.081, 0.9775], ["Sr", 0.2155, 0.8171, 0.6898], ["O", 0.215, 0.5957, 0.7213], ["O", 0.3438, 0.4675, 0.8442], ["O", 0.5079, 0.9198, 0.8328], ["O", 0.6521, 0.847, 0.6489], ["O", 0.0505, 0.3501, 0.4128], ["Si", 0.2748, 0.0773, 0.5281], ["O", 0.2341, 0.1387, 0.4294], ["O", 0.7573, 0.8722, 0.9544], ["O", 0.1311, 0.1275, 0.5058], ["O", 0.47, 0.4532, 0.7734], ["O", 0.821, 0.9434, 0.4145], ["O", 0.4162, 0.7002, 0.661], ["O", 0.9441, 0.4819, 0.4928], ["Si", 0.879, 0.3503, 0.7498], ["O", 0.6448, 0.6132, 0.6925], ["O", 0.9706, 0.0393, 0.8282], ["O", 0.3431, 0.4468, 0.4132], ["Si", 0.9682, 0.6424, 0.8644], ["O", 0.2648, 0.969, 0.5639], ["O", 0.5492, 0.0951, 0.6664], ["Si", 0.2048, 0.1865, 0.7153], ["Si", 0.5794, 0.6925, 0.6547], ["O", 0.1507, 0.5469, 0.9788], ["O", 0.9027, 0.2516, 0.6358], ["Si", 0.7472, 0.1331, 0.5387], ["O", 0.7274, 0.6213, 0.9567], ["O", 0.3105, 0.9775, 0.4874], ["O", 0.7075, 0.9922, 0.5187], ["O", 0.075, 0.6448, 0.4402], ["O", 0.095, 0.5357, 0.871], ["O", 0.5471, 0.3595, 0.9788], ["O", 0.2661, 0.0525, 0.7357], ["Si", 0.6165, 0.5613, 0.5668], ["Si", 0.1817, 0.9919, 0.6065], ["O", 0.5042, 0.4359, 0.5602], ["Sr", 0.8478, 0.8242, 0.5669], ["Si", 0.7667, 0.4151, 0.8298], ["O", 0.9812, 0.3458, 0.5636]]}, "definitions": "The barrier for holes is the channel's valence edge less the insulator's, and that for electrons is the insulator's conduction edge less the channel's. By our own rule, the glass's valence edge passes over one filled level for every 20 anions, which in oxides usually puts it 0.2 to 0.7 eV under the highest, and with nitrogen can put it further. Its conduction edge passes over up to as many empty levels that are spread over fewer than ten atoms.", "run_times": ["r²SCAN and HSE06 on the channel's crystal in our DFT code (8 atoms): 9 s on 16 vCPUs (AMD EPYC).", "melt, quench and vibrations of the glass with PET-MAD, 6 runs (112 atoms): 2,653 to 2,902 s each on 4 vCPUs (AMD EPYC).", "r²SCAN relaxation of the glass in our DFT code, 6 runs (112 atoms): 242 to 534 s each on 16 vCPUs (AMD EPYC, Intel Xeon).", "levels of the glass in our DFT code, once with HSE06 and twice with dielectric-dependent PBE0, 6 runs (112 atoms): 227 to 497 s each on 16 vCPUs (AMD EPYC, Intel Xeon).", "melt and quench of the insulator on the channel with PET-MAD, 10 runs (234 atoms): 713 to 1,819 s each on 16 vCPUs (AMD EPYC, Intel Xeon).", "r²SCAN relaxation of the stack in our DFT code, 10 runs (234 atoms): 74 to 204 s each on 16 vCPUs (AMD EPYC, Intel Xeon)."]}